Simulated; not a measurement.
{"formula": "MgCd3Te4", "space_group": "I-42m", "property": "point defect", "of": {"defect": "Co on Mg's site"}, "method": {"name": "HSE06 supercell at one k-point, with the atoms held where r²SCAN+rVV10 left them after a search in PBEsol, and corrected for its size", "program": "VASP 6.6.1, with our DFT code for the band gap and the permittivities, and pydefect 0.10.1 for the correction", "known_error": "Twelve levels of V to Ni in five semiconductors, none an oxide or halide, lay 0.2 eV too near the valence band on average and up to 0.75."}, "notes": ["Charges from +3 to −3 were calculated, in a supercell of 48 atoms whose images lie 12.2 Å apart. There, at one mean-value k-point, away from Γ, VASP relaxed 35 defect structures with PBEsol, and then, with r²SCAN+rVV10, the best at each charge that the defect held. A relaxation stops, often at its first step in the second functional, once it is predicted to gain under 4 meV more in the first or 8 meV in the second, and that gain is counted. One that runs out of steps may have up to 50 meV left. The size correction (after Kumagai and Oba) uses a static permittivity of 9.5.", "Where Co has a partly filled d or f shell, its levels are less sure, since its structures and spins are r²SCAN's, and a hybrid too can misplace such a shell.", "Only the nearest neighbours are listed, so longer bonds may be left out.", "The remaining notes are on the crystal's structure and ground state.", "The gap in r²SCAN+rVV10 is typically 20 to 30% too narrow, by our tests.", "With spin–orbit coupling a gap in r²SCAN+rVV10 is usually too narrow, so it needn't be nearer the real one than the gap without."], "values": {"host_band_gap_eV": 2.01, "stable_charges": [0, -1], "transition_levels": [{"charges": "0/-1", "above_valence_band_eV": 1.87, "below_conduction_band_eV": 0.15}]}, "structure": {"cell": {"a": 6.497, "c": 12.993}, "sites": [["Mg", "2a", 0, 0, 0], ["Cd", "2b", 0, 0, 0.5], ["Cd", "4d", 0, 0.5, 0.25], ["Te", "8i", 0.2472, 0.2472, 0.1237]], "relaxed_in": "r²SCAN+rVV10", "starting_structure": "a calculated one from the Alexandria database"}, "ground_state": {"method": "r²SCAN+rVV10", "program": "our DFT code", "energy_above_hull_meV_per_atom": 2, "magnetic_order": "none"}, "notes_on_the_results": {"notes": ["VASP then ran HSE06 on three of the defect's structures and on the perfect cell, with the atoms held. Those are the states that were stable in r²SCAN or might become so, and the hybrid hasn't tested any other charge. The valence-band top is the perfect cell's highest level, moved by r²SCAN's step from its k-point to the true top, and the gap of 2.0 eV is HSE06's by our DFT code. These values leave out spin–orbit coupling, which narrows the ground state's gap by 0.26 eV.", "As the Fermi level rises through the gap, the defect's charge goes from 0 to −1. (0/−1) lies 1.87 eV above the valence-band top and 0.15 eV below the conduction-band bottom. No positive state was found to be stable in the gap.", "Counting from the valence-band top, the study from r²SCAN+rVV10's energies, in the same gap, has (0/−1) at 1.67 eV.", "At a charge of 0, with three unpaired electrons and 93% of the atoms' spin on one Co, it has 4 Te at 2.60 Å, where Mg had 4 Te at 2.78 Å. At a charge of −1, with two unpaired electrons and 98% of the atoms' spin on one Co, it has 4 Te at 2.59 Å, where Mg had 4 Te at 2.78 Å."]}, "run_times": {"this_property": ["Our DFT code, r²SCAN single point, 2 runs (8 atoms): 9 s (32 k-points) and 12 s (147 k-points) on 4 vCPUs (AMD EPYC).", "Our DFT code, r²SCAN single point with band energies, 3 runs (8 atoms): from 8 s (32 k-points, bands at 10 k-points) to 14 s (32 k-points, bands at 39 k-points) on 4 vCPUs (AMD EPYC), summing to 33 s.", "Our DFT code, HSE06 single point with band energies (8 atoms, 32 k-points, bands at 1 k-point): 45 s on 16 vCPUs (AMD EPYC).", "Our DFT code, r²SCAN DFPT Γ-point phonons, permittivity and Born charges with their ground state (8 atoms, 75 k-points, 7×7×7 k-mesh for the density and further k-points of its own for the field's response): 57 s on 16 vCPUs (AMD EPYC).", "pydefect, finite-size charge corrections, 43 runs: 2 to 3 s each on 4 vCPUs, summing to 1.8 min.", "Its runs, timed or not, include those on the perfect crystal, and the semilocal search for the defect's structures."]}}